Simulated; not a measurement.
{"material": "perovskite BaZrO₃, as a (001) film at +1% biaxial strain", "wanted": "its permittivity, soft modes and gap, as a capacitor's dielectric", "series": ["perovskite BaMO₃, as a (001) film at +1% biaxial strain: M changes", "perovskite AZrO₃, as a (001) film at +1% biaxial strain: A changes", "perovskite BaZrO₃, as a (001) film under biaxial strain: the strain changes"], "method": "Plane-wave PAW DFT in VASP 6.6.1 (a patched build, r10 and r13), at 0 K and without spin, in a neutral periodic cell, Ba₄Zr₄O₁₂. It has a cutoff of 600 eV, mostly the GW potentials, a correction for Pulay stress, and 16 k-points, moved a quarter of a step off Γ. The learned potential PET-MAD searched for distortions from 34 shaken starts, in 2 orientations, and PBEsol relaxed its lowest 2 minima and went on from the lowest. Each functional relaxed the atoms and the lattice itself, and went on downhill wherever a vibration at Γ was unstable, alone or with a strain, whose stiffness was taken from the learned potential. So only distortions with this cell's period were tried. The film is a bulk cell with no surfaces, which can stretch and shear out of its plane. Its strain is counted from the stress-free cell's lattice in the same functional, made cubic at its own volume, and is positive in tension. Force constants are by central differences: along all 57 directions in PBEsol, and along the soft and polar ones (16 in r²SCAN+rVV10 and 16 in the LDA) in the others, with PBEsol's between the rest. Optical permittivities and Born charges are by perturbation theory, which VASP doesn't have for meta-GGAs. So each permittivity that is labelled r²SCAN+rVV10 has that functional's structure and forces, but PBEsol's optical part and Born charges on that structure. For fields of 1 MV/cm, the atoms are relaxed at fixed strain under the field's forces on their zero-field Born charges, with the symmetry that the field leaves. Gaps are on a finer mesh through Γ. A hybrid's is for the r²SCAN+rVV10 structure, as PBEsol's gap there plus the hybrid's change from it on a coarse mesh. The dielectric-dependent hybrid is PBE0 with its share of exact exchange set to 1 over PBEsol's mean optical permittivity there. In the LDA the force constants and the relaxations in a field have a real-space grid twice as fine as the structure's, since the force on Zr is sensitive to it.", "definitions": "Permittivities are relative and at fixed strain, for one domain with classical ions at 0 K, and have no part from moving walls, hopping defects or carriers. a, b and c are the conventional axes of the ideal perovskite structure, as this cell deforms them. Where it shears them, values along a, b and c are along the three perpendicular directions that lie nearest to them. A mean is a third of the trace. A numerical range is for every force constant being 0.1 eV/Å² stiffer or softer, and a permittivity is given as over a value where a direction that carries a dipole is too flat to resolve. The permittivity between two fields is the change in electric displacement over the change in field, each applied to the relaxed cell. An axis's soft mode is the lowest transverse vibration that gives at least a tenth of the ions' permittivity along it, or else the one that gives most. Where several give about a tenth, a slight change in the forces can change which that is. Even with no strain, a film's plane can split equal vibrations, and so their share. A negative frequency is an imaginary one. A polar distortion is one that allows a polarisation which the ions on their ideal sites wouldn't, and may be only a dopant's off-centring. Shifts are from the nearest ideal sites, less the anions' mean shift. Their polarisation has no part from the electrons, and includes that of the atoms that move around a dopant or vacancy, which isn't ferroelectricity. Space groups hold within 0.012 Å, and coordinations are Hoppe's effective ones. A cell's framework is the bonds of the cations on Zr's sites, up to 1.3 times each one's mean length. The cell counts as its phase while it keeps most of the ideal framework's bonds, gains few others, and keeps roughly its shape, so it may be tilted, distorted, or rebuilt around a dopant.", "known_errors": ["Against measurements, where the first method is judged by marks that were set beforehand. In these checks alone, a cell with any polar distortion counts as having a 1/ε of 0, since none of the measured crystals is ferroelectric.", "1/ε of zirconates, hafnates, scandates and like perovskites at room temperature, in r²SCAN+rVV10, PBEsol and the LDA: 22 values are off by a mean 10%, 13% and 11%, or with signs −2.5%, −8% and −2.3% (mark 20%). That passes.", "1/ε between undoped oxides or their axes, in r²SCAN+rVV10, PBEsol and the LDA: 20 changes are off by 23%, 24% and 26% of their mean size (mark 50%); the sign is right in 20, 20 and 20 of 20 (mark 80%). That passes. Scored again afterwards, with each polar cell's own permittivity: 20 changes are off by 24%, 26% and 26% of their mean size; the sign is right in 20, 19 and 20 of 20.", "Anatase's soft mode under strain, with no measurement on strained rutile, in r²SCAN+rVV10, PBEsol and the LDA: 3 changes are off by 113%, 121% and 62% of their mean size (mark 50%); the sign is right in 3, 3 and 3 of 3 (mark 100%). That misses.", "The permittivity in a field has no check against measurements for such oxides.", "Undoped oxides' soft modes at room temperature, in r²SCAN+rVV10, PBEsol and the LDA: 11 values are off by a mean 17%, 27% and 15%, or with signs −14%, −27% and −9% (mark 15%). That misses.", "Lattice constants from rutile to RuO₂, IrO₂ and SnO₂, in r²SCAN+rVV10, PBEsol and the LDA: 6 changes are off by 10%, 17% and 16% of their mean size (mark 20%); the sign is right in 6, 6 and 6 of 6 (mark 100%). That passes.", "Undoped oxides' lattice constants at room temperature, in r²SCAN+rVV10, PBEsol and the LDA: 12 values are off by a mean 0.2%, 0.3% and 1.2%, or with signs −0.2%, −0.3% and −1.2% (mark 0.5%). That passes.", "Undoped oxides' optical permittivity, which for the first method is PBEsol's on its structure, in r²SCAN+rVV10, PBEsol and the LDA: 7 values are off by a mean 15%, 16% and 15%, or with signs 15%, 16% and 15% (mark 10%). That misses.", "Undoped oxides' gaps, mostly optical ones, in HSE06, the dielectric-dependent hybrid, r²SCAN+rVV10, PBEsol and the LDA: 18 values are off by a mean 8%, 6%, 29%, 42% and 40%, or with signs −2.6%, 3.0%, −29%, −42% and −40% (mark 10%); 11 changes are off by 38%, 20%, 38%, 48% and 43% of their mean size (mark 50%); the sign is right in 10, 11, 10, 9 and 10 of 11 (mark 80%). That passes.", "A ferroelectric cell's permittivity is that of one frozen domain. So a dopant or strain that makes it more polar can lower it here, and yet raise it at room temperature, by bringing the Curie point nearer. No such permittivity has a check against measurements.", "A finer k-mesh moved a soft mode's force constant by up to 0.1 eV/Å² in rutile, anatase and SrTiO₃, which is about 3% of a permittivity of 100, and 30% of one of 1,000. Equivalent axes can differ by as much. Four cases were repeated whole on finer meshes, which moved their gaps by under 1%.", "In the first 63 repeats in Quantum ESPRESSO, with other potentials, PBEsol's 1/ε differed by a median 3%. Soft crystals differed more: KTaO₃'s permittivity was about 330 here and 2,500 there, and BaO's 109 and 75.", "The learned potential slightly favours polar forms. Of the first 135 cells that were searched again from another seed, two ended lower, by 1 and 4 meV per formula unit. "], "doubts": ["Some of these results are doubtful; see the notes after them."], "static_permittivity_normal_to_the_film": {"r²SCAN+rVV10": 42.8, "PBEsol": 50.3, "LDA": 44.9}, "static_permittivity_along_a_b_c": {"r²SCAN+rVV10": [65.6, 62.9, 42.8], "PBEsol": [82.8, 66.3, 50.3], "LDA": [68.5, 53.6, 44.9]}, "mean_static_permittivity": {"r²SCAN+rVV10": 57.1, "PBEsol": 66.5, "LDA": 55.7}, "optical_permittivity_along_a_b_c": {"PBEsol on the r²SCAN+rVV10 structure": [4.93, 4.94, 4.95], "PBEsol": [4.92, 4.97, 4.94], "LDA": [4.9, 4.97, 4.92]}, "normal to the film": {"static_permittivity's_numerical_range": {"r²SCAN+rVV10": [41.5, 44.2], "PBEsol": [48.4, 52.4], "LDA": [43.4, 46.5]}, "permittivity_between_fields_of_±1_MV_per_cm": {"r²SCAN+rVV10": 42.7, "PBEsol": 49.9, "LDA": 44.6}, "polarisation_gained_in_each_field_uC_per_cm2": {"r²SCAN+rVV10": [3.69, 3.69], "PBEsol": [4.33, 4.33], "LDA": [3.86, 3.86]}, "energy_stored_in_each_field_J_per_cm3": {"r²SCAN+rVV10": [1.84, 1.84], "PBEsol": [2.16, 2.16], "LDA": [1.92, 1.92]}}, "soft_mode_along_a_b_c_per_cm": {"r²SCAN+rVV10": [102, 105, 110], "PBEsol": [92, 102, 101], "LDA": [101, 114, 108]}, "its_share_of_the_ions'_permittivity": {"r²SCAN+rVV10": [0.61, 0.59, 0.48], "PBEsol": [0.68, 0.59, 0.55], "LDA": [0.65, 0.54, 0.53]}, "the_cell's_lowest_and_highest_optical_vibration_per_cm": {"PBEsol": [-9, 775]}, "gap_eV": {"r²SCAN+rVV10": 3.66, "PBEsol": 3.17, "LDA": 3.22, "HSE06": 4.66, "dielectric-dependent hybrid": 4.98}, "dielectric-dependent_hybrid's_share_of_exact_exchange": 0.203, "space_group": {"r²SCAN+rVV10": "Fmmm", "PBEsol": "Fmmm", "LDA": "Fmmm"}, "a_b_c_A": {"r²SCAN+rVV10": [4.236, 4.236, 4.171], "PBEsol": [4.22, 4.22, 4.152], "LDA": [4.187, 4.187, 4.118]}, "angles_deg": {"r²SCAN+rVV10": [90.0, 90.0, 90.0], "PBEsol": [90.0, 90.0, 90.0], "LDA": [90.0, 90.0, 90.0]}, "volume_per_formula_unit_A3": {"r²SCAN+rVV10": 74.84, "PBEsol": 73.93, "LDA": 72.21}, "mean_polar_shift_of_Zr_along_a_b_c_A": {"r²SCAN+rVV10": [0.0, 0.0, 0.0], "PBEsol": [0.0, 0.0, 0.0], "LDA": [0.0, 0.0, 0.0]}, "mean_angle_at_the_anions_that_join_octahedra_deg": {"r²SCAN+rVV10": 176.5, "PBEsol": 173.1, "LDA": 172.1}, "as_a_film": {"normal_along_a_b_c": [0.0, 0.0, 1.0], "mean_stress_in_the_plane_GPa": {"r²SCAN+rVV10": 3.4, "PBEsol": 3.1, "LDA": 3.3}, "energy_over_the_stress-free_cell_meV_per_formula_unit": {"r²SCAN+rVV10": 15.8, "PBEsol": 13.8, "LDA": 14.1}}, "what_explains_them_in_r²SCAN+rVV10": {"by_element": {"Ba": {"mean_bond_A": 2.974, "shortest_bond_A": 2.909, "coordination": 11.9, "largest_shift_A": 0.0, "mean_PBEsol_born_charge_along_a_b_c_e": [2.73, 2.75, 2.73]}, "Zr": {"mean_bond_A": 2.108, "shortest_bond_A": 2.088, "coordination": 6.0, "largest_shift_A": 0.0, "mean_PBEsol_born_charge_along_a_b_c_e": [6.04, 6.06, 6.22]}, "O": {"largest_shift_A": 0.1, "mean_PBEsol_born_charge_along_a_b_c_e": [-2.92, -2.94, -2.98]}}, "framework's_bonds": {"ideal": 24, "lost": 0, "new": 0}, "valence_edge": {"over_the_mean_potential_at_the_oxygen_cores_eV": 121.69, "elements'_shares": {"O": 0.99}}, "conduction_edge": {"over_the_mean_potential_at_the_oxygen_cores_eV": 125.35, "elements'_shares": {"Zr": 0.89, "Ba": 0.07}}}, "changes": {"from": "perovskite BaZrO₃, as a (001) film at 0% biaxial strain", "1000 over the static permittivity normal to the film": {"r²SCAN+rVV10": 2.7, "PBEsol": 0.9, "LDA": 0.8, "methods_agree_on_the_sign": "yes"}, "1000 over the mean static permittivity": {"r²SCAN+rVV10": -3.0, "PBEsol": -2.6, "LDA": -1.8, "methods_agree_on_the_sign": "yes"}, "the permittivity between fields of ±1 MV/cm normal to the film": {"r²SCAN+rVV10": -5.5, "PBEsol": -4.4, "LDA": -2.8, "methods_agree_on_the_sign": "yes"}, "the gap, in eV": {"r²SCAN+rVV10": -0.08, "PBEsol": -0.08, "LDA": -0.06, "HSE06": -0.09, "dielectric-dependent hybrid": -0.09, "methods_agree_on_the_sign": "yes"}}, "r²SCAN+rVV10_structure": {"cell_A": [[4.236, 4.236, 0.0], [4.236, -4.236, 0.0], [0.0, 0.0, -8.342]], "fractional_positions": {"Ba": "0.0003 0.9997 0.5000; 0.9997 0.0003 0.0000; 0.4997 0.5003 0.5000; 0.5003 0.4997 0.0000", "Zr": "0.0000 0.5000 0.7500; 0.0000 0.5000 0.2500; 0.5000 0.0000 0.7500; 0.5000 0.0000 0.2500", "O": "0.0117 0.5117 0.5000; 0.9883 0.4883 0.0000; 0.2500 0.2500 0.7500; 0.4883 0.9883 0.5000; 0.2500 0.2500 0.2500; 0.5117 0.0117 0.0000; 0.2500 0.7500 0.7613; 0.2500 0.7500 0.2387; 0.7500 0.2500 0.7387; 0.7500 0.7500 0.7500; 0.7500 0.2500 0.2613; 0.7500 0.7500 0.2500"}}, "notes_on_the_results": {"doubts": ["In r²SCAN+rVV10, PBEsol and the LDA a vibration is so flat that the space group, and the directions of any tilts or polarisation, aren't settled."]}, "run_times": ["a search with the learned potential PET-MAD, 2 runs (20 atoms): 60 to 70 s each on 16 vCPUs (AMD EPYC, Intel Xeon).", "PBEsol relaxation in VASP, 7 runs (20 atoms): 161 to 1,376 s each on 16 vCPUs (AMD EPYC, Intel Xeon).", "PBEsol forces on displaced atoms in VASP, 2 runs (20 atoms): 1,087 to 1,352 s each on 16 vCPUs (AMD EPYC).", "r²SCAN+rVV10 relaxation in VASP, 3 runs (20 atoms): 866 to 1,271 s each on 16 vCPUs (AMD EPYC, Intel Xeon).", "PBEsol permittivity and Born charges by perturbation theory in VASP, 3 runs (20 atoms): 784 to 816 s each on 16 vCPUs (AMD EPYC, Intel Xeon).", "r²SCAN+rVV10 forces on displaced atoms in VASP, 5 runs (20 atoms): 717 to 1,099 s each on 16 vCPUs (AMD EPYC).", "r²SCAN+rVV10 relaxation under constant forces in VASP (20 atoms): 1,023 s on 16 vCPUs (AMD EPYC).", "r²SCAN+rVV10 levels on a fine mesh in VASP (20 atoms): 523 s on 16 vCPUs (AMD EPYC).", "PBEsol relaxation under constant forces in VASP (20 atoms): 229 s on 16 vCPUs (AMD EPYC).", "PBEsol levels on a fine mesh in VASP, 3 runs (20 atoms): 135 to 150 s each on 16 vCPUs (Intel Xeon).", "LDA relaxation in VASP, 2 runs (20 atoms): 264 to 296 s each on 16 vCPUs (AMD EPYC).", "LDA forces on displaced atoms in VASP, 4 runs (20 atoms): 135 to 1,206 s each on 16 vCPUs (AMD EPYC).", "LDA permittivity and Born charges by perturbation theory in VASP (20 atoms): 829 s on 16 vCPUs (AMD EPYC).", "LDA relaxation under constant forces in VASP (20 atoms): 178 s on 16 vCPUs (Intel Xeon).", "LDA levels on a fine mesh in VASP (20 atoms): 212 s on 16 vCPUs (Intel Xeon).", "HSE06 single point in VASP, 2 runs (20 atoms): 317 to 477 s each on 32 vCPUs (AMD EPYC).", "dielectric-dependent hybrid single point in VASP (20 atoms): 357 s on 32 vCPUs (Intel Xeon)."]}